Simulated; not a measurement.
{"formula": "YAlGeO5", "space_group": "C2/c", "property": "orbital make-up of the electronic states", "method": {"name": "r²SCAN, with Löwdin's projections of the states", "program": "our DFT code", "known_error": "In our tests on 61 crystals, our DFT code and VASP agreed within 0.05 eV on a centre and 1 point on a share nine times in ten, but another choice of orbitals often changes a share by 10 to 60% of itself, and typically moves a centre by 0.1 eV, or by 0.3 for an early metal's d and 0.7 for a metal's p."}, "notes": ["Our DFT code projects the states on free atoms' orbitals, made orthogonal by Löwdin's method, and our own script averages over energy, so counts and shares are approximate.", "A shell's centre is the mean energy of the middle 80% of its filled states, over all its element's atoms, and its marks are the means around their 10% and 90% points. Its count includes its share of the bonds, so a formally empty shell has one too.", "What a shell has below the lowest energy that is counted, as in the 2s bands of N, O and F, is left out, so its count can be short.", "Energies are from the valence-band top, and states are counted down to −12 eV, or −17 for Ge 4s. A shell may have gaps between its marks, so its centre is a mean and needn't be a level. Weight in a distant band can pull a mark far out, and the centre too.", "The shares of the highest filled and the lowest empty state are means over any states that are degenerate with them. Those within 0.3 eV can differ, since a flatter band nearby can outweigh that state.", "The d shell of Y is wide enough to take in part of the neighbours' states, so its weight in the filled states can be too high.", "The remaining notes are on the crystal's structure and ground state.", "The gap in r²SCAN is typically 20 to 30% too narrow, by our tests."], "caution": "Some of these results are doubtful; see the notes after them.", "structure": {"cell": {"a": 6.518, "b": 8.69, "c": 6.836, "beta": 112.33}, "sites": [["Y", "4e", 0, 0.3208, 0.25], ["Al", "4a", 0, 0, 0], ["Ge", "4e", 0, 0.6771, 0.25], ["O", "4e", 0, 0.0718, 0.25], ["O", "8f", 0.1092, 0.2078, 0.6033], ["O", "8f", 0.1871, 0.4472, 0.9318]], "relaxed_in": "r²SCAN", "starting_structure": "a calculated one from the Alexandria database"}, "values": {"filled_shells": {"Y 4d": {"electrons_per_atom": 1.1, "centre_eV": -3.17, "lower_mark_eV": -5.8, "upper_mark_eV": -1.1}, "Al 3p": {"electrons_per_atom": 0.7, "centre_eV": -4.07, "lower_mark_eV": -6.2, "upper_mark_eV": -1.9}, "Ge 4s": {"electrons_per_atom": 0.5, "centre_eV": -7.69, "lower_mark_eV": -8.2, "upper_mark_eV": -5.3}, "Ge 4p": {"electrons_per_atom": 1.0, "centre_eV": -4.79, "lower_mark_eV": -5.9, "upper_mark_eV": -2.8}, "O 2p": {"electrons_per_atom": 5.0, "centre_eV": -2.88, "lower_mark_eV": -5.8, "upper_mark_eV": -0.9}}, "shares_within_0.3_eV_of_the_valence_band_top_percent": {"O 2p": 94, "Y 4d": 3, "Al 3p": 1, "Ge 4p": 1, "the rest": 2}, "shares_within_0.3_eV_of_the_conduction_band_bottom_percent": {"Ge 4s": 15, "O 2p": 14, "Y 4d": 10, "Al 3p": 1, "the rest": 60}, "shares_of_the_highest_filled_state_percent": {"O 2p": 96, "Y 4d": 2, "the rest": 2}, "shares_of_the_lowest_empty_state_percent": {"Ge 4s": 15, "O 2p": 11, "Y 4d": 8, "the rest": 66}}, "ground_state": {"method": "r²SCAN", "program": "our DFT code", "energy_above_hull_meV_per_atom": 65, "magnetic_order": "none"}, "notes_on_the_results": {"notes": ["The rest of the states lies in shells that aren't named, such as most elements' outer s, or in no orbital, as between the atoms. At the conduction-band bottom it is so large that the named shells are a poor description. Most metals' empty p shells aren't projected on, so their neighbours' counts and shares take in part of that weight.", "The remaining notes are on the crystal's structure and ground state.", "The crystal lies 65 meV per atom above another structure of this formula, one from the Materials Project in space group Pbam."]}, "run_times": {"this_property": ["Our DFT code, r²SCAN single point with density of states (16 atoms, 100 k-points, 1,089-point k-mesh for the density of states): 30 s on 16 vCPUs (AMD EPYC)."]}}